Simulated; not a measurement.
{"formula": "Ba5AgAu", "space_group": "P2_1/m", "property": "relaxed structure and formation energy", "method": {"name": "r²SCAN", "program": "dft", "known_error": "On alloys and other crystals with few anions or none in our tests, it missed measured formation enthalpies by 0.05 eV per atom and volumes by 1.5% on average. Its competing phases and elements may have used any of our builds. Put on one zero, their energies agreed within 0.13 meV per atom in nine of ten, but about one magnetic run in fifty ended in another state."}, "notes": ["The values with spin–orbit coupling rest on a further run, with no atom moved and the spins started along c. All the others leave it out.", "The hull is built from a list of measured and predicted phases of these elements, in the same method. Most of those were relaxed by a learned potential and then loosely by DFT, which in a few left the potential's cell as it was.", "In our tests the cohesive energies of 22 transition metals missed by 0.4 eV per atom on average, and a compound carries its elements' errors in proportion.", "The states at the Fermi level are averaged over about 0.1 eV.", "A label such as Ba1 counts that element's sites, in the structure's order.", "The formation energy is relative to bcc Ba, fcc Ag and fcc Au.", "Our list of phases has no other structure of this formula, so none was compared.", "r²SCAN can give a metal moments that are too large, or that the real one lacks, and can choose the wrong order."], "caution": "Some of these results are doubtful; see the notes after them.", "structure": {"cell": {"a": 9.465, "b": 4.77, "c": 15.046, "beta": 93.35}, "sites": [["Ba", "2e", 0.061, 0.25, 0.1743], ["Ba", "2e", 0.3558, 0.25, 0.7759], ["Ba", "2e", 0.3629, 0.25, 0.3775], ["Ba", "2e", 0.6832, 0.25, 0.9856], ["Ba", "2e", 0.8601, 0.25, 0.4245], ["Ag", "2e", 0.9177, 0.25, 0.6554], ["Au", "2e", 0.4269, 0.25, 0.1489]], "relaxed_in": "r²SCAN", "before_relaxation": {"source": "a calculated one from the Alexandria database", "space_group": "P2_1/m", "cell": {"a": 9.36, "b": 4.779, "c": 15.28, "beta": 93.01}, "sites": [["Ba", "2e", 0.0601, 0.25, 0.1722], ["Ba", "2e", 0.3467, 0.25, 0.7762], ["Ba", "2e", 0.3634, 0.25, 0.3781], ["Ba", "2e", 0.6815, 0.25, 0.9852], ["Ba", "2e", 0.8591, 0.25, 0.4264], ["Ag", "2e", 0.9224, 0.25, 0.6579], ["Au", "2e", 0.4282, 0.25, 0.1517]]}}, "values": {"formation_energy_eV_per_atom": -0.294, "energy_above_hull_meV_per_atom": 32, "cohesive_energy_eV_per_atom": 2.65, "band_gap_eV": 0.0, "states_at_fermi_level_per_eV_per_atom": 0.89, "unenhanced_sommerfeld_coefficient_mJ_per_K2_per_mol_of_atoms": 2.1, "density_g_per_cm3": 4.86, "volume_Å3_per_atom": 48.44, "magnetic_order": "ferromagnetic", "kind_of_order_is_decided_in_this_method": false, "net_moment_μB_per_formula_unit": 0.35, "formation_energy_with_spin_orbit_eV_per_atom": -0.294, "band_gap_with_spin_orbit_eV": 0.0, "states_at_fermi_level_with_spin_orbit_per_eV_per_atom": 0.88, "dimensions_of_bonding": 3, "is_polar": false, "nearest_neighbours_Å": {"Ba–Au": 3.26, "Ba–Ag": 3.44}, "neighbours": {"Ba1 and Ba3": "2 Ag at 3.50 to 3.58 Å, 1 Au at 3.51 to 3.53 Å and 5 Ba at 4.06 to 4.44 Å", "Ba2": "2 Au at 3.31 Å (92° apart), 7 Ba (2 at 4.27, 1 at 4.29 and 4 at 4.34 Å) and 1 Ag at 4.43 Å", "Ba4": "3 Au (2 at 3.26 and 1 at 3.55 Å) and 8 Ba at 4.24 to 4.43 Å", "Ba5": "3 Ag (2 at 3.44 and 1 at 3.48 Å) and 7 Ba at 4.14 to 4.44 Å", "Ag": "8 Ba (7 at 3.44 to 3.58 and 1 at 4.43 Å)", "Au": "7 Ba at 3.26 to 3.55 Å"}, "energy_above_that_mixture_meV_per_atom": 32}, "notes_on_the_results": {"notes": ["DFT reaches this structure both by itself and after a learned potential has taken the relaxation's first steps. No distortion of lower symmetry was looked for, except any that an order of spins or orbitals brings, so the crystal may be unstable against one.", "The magnetic order is undecided, since no order with opposed spins was tried."]}, "run_times": {"relaxation_and_ground_state": ["The learned potential PET-MAD, first guess at the structure, which DFT may not use (14 atoms): 13 s on 4 vCPUs (Intel Xeon).", "r²SCAN single point, 3 runs (14 atoms): from 22 s (48 k-points, light settings) to 79 s (16 k-points, spin-polarised) on 4 vCPUs (AMD EPYC), summing to 3.0 min.", "r²SCAN single point, 2 runs (14 atoms, 48 k-points, spin-polarised, light settings): 21 to 26 s each on 16 vCPUs.", "r²SCAN relaxation, 5 runs (14 atoms): from 27 s (60 k-points, 6 steps) to 2.0 min (60 k-points, spin-polarised, 8 steps) on 16 vCPUs (AMD EPYC), summing to 4.9 min.", "r²SCAN single point with band energies (14 atoms, 144 k-points, bands at 124 k-points, spin-polarised): 2.1 min on 16 vCPUs (AMD EPYC).", "r²SCAN single point with density of states (14 atoms, 30 k-points, 240-point k-mesh for the density of states, spin-polarised): 56 s on 16 vCPUs (AMD EPYC).", "r²SCAN+SOC single point with density of states (14 atoms, 30 k-points, 240-point k-mesh for the density of states): 2.9 min on 16 vCPUs (AMD EPYC).", "Together these used 3.3 vCPU-hours."]}}